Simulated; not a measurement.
{"formula": "GaSb3(PO4)6", "space_group": "R3", "property": "electronic permittivity and Born charges", "method": {"name": "HSE06 perturbation theory, with the ions held, on the structure from r²SCAN", "program": "dft", "known_error": "In our tests of HSE06 on 19 crystals without moments, the electronic permittivity was typically 2% from the measured one, and at worst 35% too low."}, "notes": ["The indices and the reflectance, at normal incidence, hold well below the gap and above the vibrations, and the polarisability is by Clausius and Mossotti's relation. A single permittivity is a mean over directions, and the single index and the reflectance follow from the mean electronic permittivity. The principal indices are listed lowest first, and the birefringence is their spread.", "Tensors have x along a and y in the plane of a and b, and a Born tensor is that of the atom at its site's listed position, with a row for each direction of the field. An element's sites are numbered in the structure's order.", "The structure's stability wasn't tested in HSE06.", "The values leave out spin–orbit coupling.", "The remaining notes are on the crystal's structure and ground state.", "The gap in r²SCAN is typically 20 to 30% too narrow, by our tests."], "values": {"electronic_permittivity": 2.7, "refractive_index": 1.64, "principal_refractive_indices": [1.64, 1.646, 1.646], "birefringence": 0.006, "reflectance_below_the_gap": 0.059, "electronic_polarisability_Å3_per_formula_unit": 38.0, "electronic_permittivity_tensor": [[2.71, 0, 0], [0, 2.71, 0], [0, 0, 2.69]], "born_charges_e": [{"site": "Ga", "mean": 3.76, "tensor": [[3.72, 0.3, 0], [-0.3, 3.72, 0], [0, 0, 3.83]]}, {"site": "Sb1", "mean": 5.05, "tensor": [[5.13, 0.47, 0], [-0.47, 5.13, 0], [0, 0, 4.89]]}, {"site": "Sb2", "mean": 5.0, "tensor": [[5.04, 0.58, 0], [-0.58, 5.04, 0], [0, 0, 4.91]]}, {"site": "Sb3", "mean": 5.2, "tensor": [[5.1, 0.28, 0], [-0.28, 5.1, 0], [0, 0, 5.41]]}, {"site": "P1", "mean": 3.86, "tensor": [[3.46, -0.58, 0.13], [0.46, 4.16, 0.45], [0.61, 0.11, 3.97]]}, {"site": "P2", "mean": 3.82, "tensor": [[3.93, -0.49, -0.18], [0.75, 3.92, 0.23], [-0.45, 0.92, 3.62]]}, {"site": "O1", "mean": -1.64, "tensor": [[-1.32, 0.39, 0.4], [0.29, -1.58, -0.68], [0.21, -0.59, -2.01]]}, {"site": "O2", "mean": -1.65, "tensor": [[-1.21, 0.39, 0.25], [0.35, -2.41, -0.47], [0.32, -0.67, -1.33]]}, {"site": "O3", "mean": -1.74, "tensor": [[-1.14, 0.3, -0.36], [0.19, -2.03, 0.87], [-0.26, 0.88, -2.04]]}, {"site": "O4", "mean": -1.8, "tensor": [[-1.61, 1.07, -0.44], [0.7, -2.44, 0.62], [-0.44, 0.91, -1.36]]}, {"site": "O5", "mean": -1.84, "tensor": [[-2.05, -0.03, -1.21], [-0.02, -1.01, 0.02], [-1.0, -0.01, -2.47]]}, {"site": "O6", "mean": -1.78, "tensor": [[-1.97, -0.91, 0.35], [-1.06, -2.05, 0.49], [0.62, 0.76, -1.31]]}, {"site": "O7", "mean": -1.75, "tensor": [[-1.59, -0.39, -0.62], [-0.59, -1.61, -0.86], [-0.63, -0.68, -2.06]]}, {"site": "O8", "mean": -1.82, "tensor": [[-1.52, -0.7, -0.36], [-0.93, -2.6, -0.66], [-0.58, -0.83, -1.35]]}]}, "structure": {"cell": {"a": 8.265, "c": 22.303}, "sites": [["Ga", "3a", 0, 0, 0.0005], ["Sb", "3a", 0, 0, 0.21], ["Sb", "3a", 0, 0, 0.5082], ["Sb", "3a", 0, 0, 0.7161], ["P", "9b", 0.0043, 0.7096, 0.6086], ["P", "9b", 0.0499, 0.3808, 0.7745], ["O", "9b", 0.007, 0.1975, 0.0504], ["O", "9b", 0.0347, 0.8322, 0.9491], ["O", "9b", 0.0833, 0.8608, 0.5587], ["O", "9b", 0.0885, 0.8651, 0.2596], ["O", "9b", 0.1468, 0.6846, 0.334], ["O", "9b", 0.1658, 0.467, 0.4371], ["O", "9b", 0.1926, 0.4424, 0.8269], ["O", "9b", 0.1952, 0.4452, 0.1244]], "relaxed_in": "r²SCAN", "starting_structure": "a guess, made by putting other elements into another crystal's structure, and relaxing or resizing it with learned potentials"}, "ground_state": {"method": "r²SCAN", "program": "dft", "energy_above_hull_meV_per_atom": 0, "magnetic_order": "none"}, "run_times": {"this_property": ["HSE06 single point (34 atoms, 9 k-points): 24 s on 16 vCPUs (AMD EPYC).", "HSE06 DFPT permittivity and Born charges with their ground state (34 atoms, 9 k-points, further k-points of its own for the field's response): 71 s on 16 vCPUs (AMD EPYC).", "Together these used 25 vCPU-minutes."]}}